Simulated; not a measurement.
{"formula": "GeSiO4", "space_group": "I-4", "property": "surface energy and band edges", "of": {"face": "(1 0 0)", "termination": "O, with O at 0.55 Å and GeSi at 1.19 Å beneath it as cut"}, "method": {"name": "r²SCAN on a slab", "program": "dft"}, "notes": ["The cut parts a slightly buckled plane of atoms, and a face that ends in the whole plane can have very different values.", "The cut breaks 5.4 Ge–O (1.74 Å) bonds per nm², for the two new faces together.", "The slab is bare and stoichiometric. A learned potential (PET-OMat) chose its cut and starting positions, from which r²SCAN relaxed it, with its middle held.", "The remaining notes are on the crystal's structure and ground state.", "The gap in r²SCAN is typically 20 to 30% too narrow, by our tests."], "caution": "Some of these results are doubtful; see the notes after them.", "values": {"surface_energy_J_per_m2": null, "ionisation_energy_eV": null, "electron_affinity_eV": null}, "structure": {"cell": {"a": 4.965, "c": 7.439}, "sites": [["Ge", "2a", 0, 0, 0], ["Si", "2c", 0, 0.5, 0.25], ["O", "8g", 0.1288, 0.2606, 0.1294]], "relaxed_in": "r²SCAN", "starting_structure": "a calculated one from the Alexandria database", "slab": {"atoms": 48, "thickness_A": 19.9, "surface_cell": {"a": 4.97, "b": 7.44, "gamma": 90.0}}}, "ground_state": {"method": "r²SCAN", "program": "dft", "energy_above_hull_meV_per_atom": 50, "magnetic_order": "none"}, "notes_on_the_results": {"notes": ["More than 3.5 Å below the face, neighbouring atoms move 0.9 Å against each other as the slab relaxes, so it may no longer be a piece of this crystal. So its figures are unreliable, and none is given as a value."], "on_the_method": {"known_error": "None applies, since it gives no value."}}, "run_times": {"this_property": ["The learned potential PET-OMat, first guess at the structure, which DFT may not use (6 atoms): 10 s on 4 vCPUs (Intel Xeon).", "The learned potential PET-OMat, screening and relaxations of candidate slabs, 4 runs (at most 128 atoms): from 73 s (1 face) to 4.6 min (12 faces) on 16 vCPUs, summing to 9.7 min.", "r²SCAN relaxation in a fixed cell, 2 runs (30 atoms, 12 k-points, cell with vacuum): 31 s (6 steps) and 47 s (7 steps) on 4 vCPUs (AMD EPYC 9R45).", "r²SCAN relaxation in a fixed cell, 2 runs (12 k-points, cell with vacuum): 56 s (48 atoms, 11 steps) and 64 s (42 atoms, 12 steps) on 16 vCPUs (AMD EPYC).", "r²SCAN single point, 9 runs: from 7 s (6 atoms, 120 k-points) to 61 s (6 atoms, 1,936 k-points) on 4 vCPUs, summing to 3.0 min.", "r²SCAN single point, 13 runs: from 18 s (48 atoms, 15 k-points, cell with vacuum) to 4.1 min (72 atoms, 66 k-points, cell with vacuum) on 16 vCPUs (AMD EPYC), summing to 18 min.", "r²SCAN single point with band energies, 2 runs (cell with vacuum): 51 s (42 atoms, 12 k-points, bands at 29 k-points) and 56 s (48 atoms, 15 k-points, bands at 22 k-points) on 16 vCPUs (AMD EPYC).", "r²SCAN single point with band energies, 2 runs (6 atoms, bands at 1 k-point): 5 s (4×4×4 k-mesh) and 7 s (75 k-points) on 4 vCPUs (AMD EPYC).", "HSE06 single point with band energies (6 atoms, 4×4×4 k-mesh, bands at 1 k-point): 12 s on 16 vCPUs (Intel Xeon).", "HSE06 single point (30 atoms, 6 k-points, cell with vacuum): 3.8 min on 16 vCPUs (AMD EPYC).", "Together these used 9.8 vCPU-hours.", "These runs were for 5 cuts of its faces together."]}}